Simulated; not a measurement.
{"formula": "BaCdP4O12", "space_group": "P2_1/c", "property": "electric field gradients and quadrupole couplings", "method": {"name": "r²SCAN", "program": "dft", "known_error": "In our tests on 74 crystals, 83 quadrupole couplings of various elements lay typically 10% from the measured ones, and within 25% four times in five, though small ones can be far off."}, "notes": ["The gradients are for atoms at rest. Vzz is the tensor's principal value of largest size. A coupling is the size of eQVzz/h, for the isotope's tabulated quadrupole moment Q (Stone, IAEA, INDC(NDS)-0833, 2021). A site's number counts its element's sites in the structure's order.", "The remaining notes are on the crystal's structure and ground state.", "The gap in r²SCAN is typically 20 to 30% too narrow, by our tests."], "caution": "Some of these results are doubtful; see the notes after them.", "structure": {"cell": {"a": 7.247, "b": 9.256, "c": 16.575, "beta": 115.21}, "sites": [["Ba", "4e", 0.1485, 0.1084, 0.1331], ["Cd", "4e", 0.3463, 0.7311, 0.8424], ["P", "4e", 0.0831, 0.1009, 0.3232], ["P", "4e", 0.2786, 0.7494, 0.0404], ["P", "4e", 0.3096, 0.5193, 0.1736], ["P", "4e", 0.3123, 0.1639, 0.9415], ["O", "4e", 0.0212, 0.7065, 0.2505], ["O", "4e", 0.0751, 0.5077, 0.1556], ["O", "4e", 0.1414, 0.6547, 0.5623], ["O", "4e", 0.1856, 0.0451, 0.8864], ["O", "4e", 0.1991, 0.1814, 0.4161], ["O", "4e", 0.2148, 0.7219, 0.9434], ["O", "4e", 0.2277, 0.0019, 0.3074], ["O", "4e", 0.2997, 0.5937, 0.0851], ["O", "4e", 0.3753, 0.1326, 0.6713], ["O", "4e", 0.3922, 0.1551, 0.0409], ["O", "4e", 0.4258, 0.6096, 0.2539], ["O", "4e", 0.4954, 0.1886, 0.9122]], "relaxed_in": "r²SCAN", "starting_structure": "a calculated one from the Materials Project"}, "values": {"sites": {"Ba": {"Vzz_1e21_V_per_m2": -8.8, "asymmetry": 0.92, "isotope": "137Ba", "quadrupole_coupling_size_MHz": 50.2, "highest_NQR_line_MHz": 28.5}, "Cd": {"Vzz_1e21_V_per_m2": -4.98, "asymmetry": 0.65}, "P1": {"Vzz_1e21_V_per_m2": -6.13, "asymmetry": 0.54}, "P2": {"Vzz_1e21_V_per_m2": -6.82, "asymmetry": 0.6}, "P3": {"Vzz_1e21_V_per_m2": -7.45, "asymmetry": 0.59}, "P4": {"Vzz_1e21_V_per_m2": -8.15, "asymmetry": 0.58}, "O1": {"Vzz_1e21_V_per_m2": 8.52, "asymmetry": 0.34, "Vzz_axis": "towards a neighbouring P", "isotope": "17O", "quadrupole_coupling_size_MHz": 5.27, "highest_NQR_line_MHz": 1.55}, "O2": {"Vzz_1e21_V_per_m2": 14.0, "asymmetry": 0.3, "Vzz_axis": "at 22° to its shortest bond (to P)", "isotope": "17O", "quadrupole_coupling_size_MHz": 8.66, "highest_NQR_line_MHz": 2.55}, "O3": {"Vzz_1e21_V_per_m2": 7.63, "asymmetry": 0.12, "Vzz_axis": "towards a neighbouring P", "isotope": "17O", "quadrupole_coupling_size_MHz": 4.72, "highest_NQR_line_MHz": 1.41}, "O4": {"Vzz_1e21_V_per_m2": 8.1, "asymmetry": 0.04, "Vzz_axis": "towards a neighbouring P", "isotope": "17O", "quadrupole_coupling_size_MHz": 5.01, "highest_NQR_line_MHz": 1.5}, "O5": {"Vzz_1e21_V_per_m2": 13.4, "asymmetry": 0.45, "Vzz_axis": "at 24° to its shortest bond (to P)", "isotope": "17O", "quadrupole_coupling_size_MHz": 8.31, "highest_NQR_line_MHz": 2.41}, "O6": {"Vzz_1e21_V_per_m2": 8.67, "asymmetry": 0.3, "Vzz_axis": "towards a neighbouring P", "isotope": "17O", "quadrupole_coupling_size_MHz": 5.37, "highest_NQR_line_MHz": 1.58}, "O7": {"Vzz_1e21_V_per_m2": 8.88, "asymmetry": 0.27, "Vzz_axis": "towards a neighbouring P", "isotope": "17O", "quadrupole_coupling_size_MHz": 5.5, "highest_NQR_line_MHz": 1.63}, "O8": {"Vzz_1e21_V_per_m2": 14.2, "asymmetry": 0.25, "Vzz_axis": "at 19° to its shortest bond (to P)", "isotope": "17O", "quadrupole_coupling_size_MHz": 8.77, "highest_NQR_line_MHz": 2.6}, "O9": {"Vzz_1e21_V_per_m2": 8.69, "asymmetry": 0.33, "Vzz_axis": "towards a neighbouring P", "isotope": "17O", "quadrupole_coupling_size_MHz": 5.38, "highest_NQR_line_MHz": 1.58}, "O10": {"Vzz_1e21_V_per_m2": 8.86, "asymmetry": 0.3, "Vzz_axis": "towards a neighbouring P", "isotope": "17O", "quadrupole_coupling_size_MHz": 5.48, "highest_NQR_line_MHz": 1.62}, "O11": {"Vzz_1e21_V_per_m2": 8.63, "asymmetry": 0.29, "Vzz_axis": "towards a neighbouring P", "isotope": "17O", "quadrupole_coupling_size_MHz": 5.34, "highest_NQR_line_MHz": 1.58}, "O12": {"Vzz_1e21_V_per_m2": 13.7, "asymmetry": 0.35, "Vzz_axis": "at 23° to its shortest bond (to P)", "isotope": "17O", "quadrupole_coupling_size_MHz": 8.45, "highest_NQR_line_MHz": 2.48}}}, "ground_state": {"method": "r²SCAN", "program": "dft", "energy_above_hull_meV_per_atom": 0, "magnetic_order": "none"}, "notes_on_the_results": {"notes": ["By Löwdin's projections, O12's p orbital along the axis of Vzz holds 1.48 electrons, and the two across it 1.81 each on average; O2's p orbital along the axis of Vzz holds 1.48 electrons, and the two across it 1.81 each on average; O8's p orbital along the axis of Vzz holds 1.48 electrons, and the two across it 1.82 each on average. These counts move charge from anions to cations, so they compare only between sites with like neighbours, and to about 0.03 electron. In our tests such counts followed large changes of a gradient, but not always those of about 10%.", "Where the asymmetry is near 1, Vzz's sign and axis say little."]}, "run_times": {"this_property": ["r²SCAN single point with electric field gradients (72 atoms, 40 k-points): 21 s on 16 vCPUs (AMD EPYC).", "r²SCAN single point (72 atoms, 40 k-points): 2.4 min on 16 vCPUs (Intel Xeon).", "Together these used 43 vCPU-minutes."]}}